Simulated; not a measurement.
{"formula": "CuGaSe2", "space_group": "I-42d", "property": "the elastic constants, and the bulk, shear and Young's moduli", "method": {"name": "small strains, starting from the crystal as relaxed in optB86b-vdW", "program": "VASP 6.6.1", "run_in": "optB86b-vdW", "as_run": ["VASP strained the relaxed crystal, in optB86b-vdW."], "in_general": "The cell is strained slightly along each independent direction, its atoms are relaxed, and the elastic constants are read from the stresses, in the ground state's own method and magnetic order. The moduli are Hill's means for a dense polycrystal at 0 K. They say how a perfect crystal gives at first, and nothing of when it yields or breaks. Our DFT code, VASP or ABINIT gives the forces and stresses, and our own scripts fit the constants to them. Outside our DFT code they also relax the atoms, and they correct VASP's stress for its cutoff."}, "notes": ["VASP strained the relaxed crystal, in optB86b-vdW."], "values": {"bulk_modulus_in_GPa": 65, "shear_modulus_in_GPa": 28, "Young's_modulus_in_GPa": 73}, "structure": {"cell": {"a": 5.635, "c": 11.179}, "sites": [["Cu", "4a", 0, 0, 0], ["Ga", "4b", 0, 0, 0.5], ["Se", "8d", 0.2433, 0.25, 0.125]], "relaxed_in": "optB86b-vdW", "starting_structure": "a measured one from the Crystallography Open Database"}, "notes_on_the_results": {"notes": ["Elastic constants in GPa (atoms relaxed under strains of about 2%, x along a and y in the plane of a and b): C₁₁ = 88.0, C₁₂ = 53.6, C₁₃ = 53.4, C₃₃ = 87.3, C₄₄ = 38.3, C₆₆ = 38.8.", "A polycrystal, by Hill's mean: bulk modulus 64.9 GPa, shear modulus 27.8 GPa, Young's modulus 73.0 GPa, Poisson's ratio 0.31."]}, "run_times": {"this_calculation": ["The learned potential PET-OMat, finite-difference Hessian to precondition DFT's relaxation, 4 runs (8 atoms): 8 to 10 s each on 4 vCPUs, summing to 35 s.", "VASP, optB86b-vdW relaxation in a fixed cell for the elastic constants, 4 runs (8 atoms, 12×12×12 k-mesh, 3 steps): 11 to 28 min each on 16 vCPUs (AMD EPYC), summing to 70 min.", "Together these used 19 vCPU-hours."]}}